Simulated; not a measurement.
{"formula": "Ga2O3", "space_group": "C2/m", "property": "a dopant's or impurity's charge states, levels and formation energy", "of": {"defect": "Nb on Ga's site", "site": ["Ga", "4i", 0.3413, 0, 0.1856]}, "series": ["Guests on Ga's site in Ga2O3 (C2/m)", "Nb on Ga's site in different crystals"], "results": {"r²SCAN": {"method": {"name": "r²SCAN supercell at one k-point, searched from several starting structures in PBEsol, corrected for its size, and set against HSE06's band edges, with the energies of the states that are stable or nearly so from a larger supercell of 160 atoms", "program": "VASP 6.6.1 for the supercells and the alignment of the band edges, and our DFT code for the host's permittivities, gap in HSE06 and competing phases, with our own scripts for the search, the relaxations and the size correction", "known_error": "As it's run here, against 33 measured levels of 4d and 5d metals on a site (21 in Si or Ge), this method was 0.18 eV off on average, or 14% of the gap (35% at worst), and mostly too high, where guessing mid-gap is 26% off. Any that it didn't find in the gap (5) count as at its edge. That passed our mark. The tests of the method as it's run here weren't blind: the calculation, and our rules for which values count, were refined after results on those cases had been seen, though nothing was fitted to them. Formation energies were checked only for 8 interstitial 3d metals in Si, and were 0.43 eV (16%) from measured ones on average, and mostly too low.", "formation_energies": "They are VASP's, all lowered by 0.01 eV, which is our DFT code's difference from it on single points at a charge of +2, each with its own elements. That is because VASP's PAW files here are lighter."}, "values": {"host_band_gap_in_HSE06_eV": 4.2, "stable_charges": [2, 1, 0], "further_charges_may_be_stable": true, "transition_levels": [{"charges": "+2/+1", "above_valence_band_eV": 3.14, "below_conduction_band_eV": 1.05}, {"charges": "+1/0", "above_valence_band_eV": null, "below_conduction_band_eV": null}], "formation_energy_with_fermi_level_at_valence_band_top_eV": {"+2": -5.58, "+1": -2.44, "0": null}, "formation_energy_with_fermi_level_in_mid_gap_eV": -1.38, "growth_for_these_energies": {"favours_the_defect": "most", "chemical_potentials_from_elements_at_0_K_eV": {"Nb": -1.77, "Ga": -0.17}, "in_equilibrium_with": ["solid GaO from our own calculations", "solid GaNbO₄ from the Materials Project"]}, "unpaired_electrons": {"+2": 0, "+1": 1}}, "bader_charges": {"method": "Bader's partition of r²SCAN's density in our DFT code, on VASP's structures and spins, in units of e. They are usually much smaller than formal charges.", "by_the_cell's_charge": {"+2": {"guest": 2.92, "atom_that_it_replaces": 2.03, "nearest_neighbours": [{"element": "O", "count": 6, "mean_charge": -1.28, "in_the_perfect_crystal": -1.33}]}, "+1": {"guest": 2.53, "atom_that_it_replaces": 2.03, "nearest_neighbours": [{"element": "O", "count": 6, "mean_charge": -1.31, "in_the_perfect_crystal": -1.33}]}}}, "second_code": {"method": "Our DFT code repeated the stable states in r²SCAN as single points on VASP's structures and spins, with its own PAW files and its own energies of the elements. It then searched each for a lower electronic state, with the spin free and the atoms held. The structures, the band edges, any change in a larger supercell and any hydrogen-like estimate are taken from the first calculation, so those aren't checked.", "levels_above_valence_band": {"(+2/+1)": {"VASP_eV": 3.14, "dft_eV": 3.15, "difference_as_percent_of_the_gap": 0.3}}, "formation_energy_from_the_elements_in_mid_gap": {"VASP_eV": -2.97, "dft_eV": -2.98, "difference_as_percent": -0.3}, "search_by_charge": {"+2": "It found no state more than 0.05 eV lower.", "+1": "It found no state more than 0.05 eV lower."}}, "g0w0": {"method": "Our DFT code ran G₀W₀ from r²SCAN, without spin–orbit coupling, on the host's own cell, with a k-mesh of 5×3×5, and on the defect's closed shells, with the supercell's 80 sites and one k-point. A closed shell's quasiparticle gives the level with the atoms held, and our own code corrects that for the cell's size, taking its charge as a point. VASP's energy of the relaxation that follows is added where an electron leaves, and subtracted where one arrives. A level that takes several electrons at once is the mean of its steps. These levels weren't converged in the cell's size or checked against measurements, and a d or f level can depend strongly on the functional from which G₀W₀ starts.", "host's_gap_eV": 4.91, "levels": {"(+2/+1)": {"r²SCAN's_level_as_percent_of_HSE06's_gap": 75, "G₀W₀'s_level_above_its_valence_band_eV": 3.32, "as_percent_of_its_gap": 68, "steps": [{"from_charge": 2, "to_charge": 1, "G₀W₀'s_level_with_the_atoms_held_eV": 4.24, "r²SCAN's_relaxation_energy_eV": 0.9, "change_in_a_larger_supercell_eV": -0.02}]}}}}, "HSE06": {"method": {"name": "HSE06 supercell at one k-point, with the atoms relaxed from where r²SCAN left them after a search in PBEsol, and corrected for its size, with r²SCAN's changes of energy in a larger supercell of 160 atoms", "program": "Our DFT code, after the semilocal runs in VASP 6.6.1, with our own scripts for the search, the relaxations and the size correction", "known_error": "As it's run here, against 33 measured levels of 4d and 5d metals on a site (21 in Si or Ge), this method was 0.12 eV off on average, or 10% of the gap (32% at worst), and mostly too high, where guessing mid-gap is 26% off. Any that it didn't find in the gap (6) count as at its edge. That passed our mark. The tests of the method as it's run here weren't blind: the calculation, and our rules for which values count, were refined after results on those cases had been seen, though nothing was fitted to them."}, "values": {"host_band_gap_eV": 4.21, "stable_charges": [2, 1, 0], "further_charges_may_be_stable": true, "transition_levels": [{"charges": "+2/+1", "above_valence_band_eV": 3.02, "below_conduction_band_eV": 1.19}, {"charges": "+1/0", "above_valence_band_eV": null, "below_conduction_band_eV": null}], "capture_of_a_carrier": {"charge_before": 1, "captures": "hole", "zero_phonon_line_eV": 3.02, "relaxation_energy_eV": 1.04, "mean_phonon_energy_meV": 75, "huang_rhys_factor": 13.8, "classical_barrier_to_nonradiative_capture_eV": 0.94, "emission_peak_if_radiative_eV": 1.97, "emission_width_at_300_K_eV": 0.7}}}, "DD-RSH-CAM": {"method": {"name": "DD-RSH-CAM supercell at one k-point, with the atoms relaxed from where r²SCAN left them after a search in PBEsol, and corrected for its size, with r²SCAN's changes of energy in a larger supercell of 160 atoms", "program": "Our DFT code, after the semilocal runs in VASP 6.6.1, with our own scripts for the search, the relaxations and the size correction", "known_error": "As it's run here, against 31 measured levels of 4d and 5d metals on a site (21 in Si or Ge), this method was 0.17 eV off on average, or 13% of the gap (32% at worst), and mostly too high, where guessing mid-gap is 25% off. Any that it didn't find in the gap (6) count as at its edge. That passed our mark. It gave no value for 2 more. The tests of the method as it's run here weren't blind: the calculation, and our rules for which values count, were refined after results on those cases had been seen, though nothing was fitted to them."}, "values": {"host_band_gap_eV": 5.72, "stable_charges": [2, 1, 0], "further_charges_may_be_stable": true, "transition_levels": [{"charges": "+2/+1", "above_valence_band_eV": 3.9, "below_conduction_band_eV": 1.82}, {"charges": "+1/0", "above_valence_band_eV": 5.35, "below_conduction_band_eV": 0.37}], "capture_of_a_carrier": {"charge_before": 1, "captures": "hole", "zero_phonon_line_eV": 3.9, "relaxation_energy_eV": 1.15, "mean_phonon_energy_meV": 78, "huang_rhys_factor": 14.7, "classical_barrier_to_nonradiative_capture_eV": 1.65, "emission_peak_if_radiative_eV": 2.75, "emission_width_at_300_K_eV": 0.74}}}}, "formation_energy_from_the_elements_in_mid_gap": {"about": "The guest comes from its element at 0 K, and any atom that it replaces returns to its own, so no compound limits their chemical potentials. The Fermi level is in the middle of HSE06's gap, and each method has its own lowest charge there. The elements have r²SCAN's structures and magnetic orders in each method, but for weak moments and moves worth under 0.05 eV, and any change that r²SCAN found in a larger supercell is added in each. Unless it's noted otherwise, the r²SCAN and rev-vdW-DF2 values are VASP's, shifted by our DFT code's difference from it on single points in r²SCAN. The HSE06 value comes from the same code and supercells as its levels, with no dispersion forces. The rev-vdW-DF2 value comes from single points in VASP on r²SCAN's structures and spins, at each charge within 0.5 eV of the lowest in r²SCAN. HSE06's and rev-vdW-DF2's formation energies haven't been checked against measurements. HSE06's value rests on elemental Nb, and a hybrid is poorly suited to a metal with partly filled d bands.", "r²SCAN": {"program": "VASP, shifted towards our DFT code", "charge": 2, "energy_eV": -2.98}, "HSE06": {"program": "our DFT code", "charge": 2, "energy_eV": -3.0, "by_charge_with_fermi_level_at_valence_band_top_eV": {"+2": -7.2, "+1": -4.19}}, "rev-vdW-DF2": {"program": "VASP, shifted towards our DFT code", "charge": 2, "energy_eV": -2.88}, "agreement": {"on_the_sign": "they agree", "spread_eV": 0.12, "spread_as_percent_of_the_mean_size": 4}}, "explaining_quantities": {"about": "These are for the first supercell, and the charges that came out stable, except those whose energy is only an estimate. Each functional relaxes from the last one's structure, and stops once it's predicted to gain under 8 meV more (16 in r²SCAN, after its first step), so distances may be a few hundredths of an Å off its own minimum, or still the last one's. One k-point can split bonds that should be equal, by as much as 6% for a soft centre in a narrow gap, and so a splitting of that size doesn't show a real distortion. A guest's move off its site may be false too. Orbitals are Kohn–Sham ones at the supercell's one k-point, which misses the band edges, and count from that functional's own valence-band top with no correction for the cell's charge, so they aren't transition levels. The nearest atoms needn't all be bonded.", "host_band_edges_on_r²SCAN's_structure_with_the_mean_potentials_aligned": {"r²SCAN": {"valence_band_top_eV": 0.0, "conduction_band_bottom_eV": 3.0}, "HSE06": {"valence_band_top_eV": -0.86, "conduction_band_bottom_eV": 3.34}}, "host_static_permittivity_in_r²SCAN_principal_values": [10.1, 10.5, 12.4], "r²SCAN": {"moments_and_shares": "within VASP's atomic spheres", "nearest_atoms_of_the_replaced_atom_Å": {"O": [1.94, 1.95, 1.95, 2.01, 2.07, 2.07]}, "by_charge": {"+2": {"nearest_atoms_Å": {"O": [1.91, 1.91, 1.96, 2.04, 2.11, 2.12]}, "guest_off_its_site_Å": 0.11, "largest_move_of_a_host_atom_Å": 0.14, "the_cell's_moment_μB": 0, "highest_filled_orbital": {"eV": -0.13, "percent_on_the_guest": 0}, "lowest_empty_orbital": {"eV": 2.97, "percent_on_the_guest": 77}}, "+1": {"nearest_atoms_Å": {"O": [1.98, 2.02, 2.02, 2.07, 2.16, 2.16]}, "guest_off_its_site_Å": 0.05, "largest_move_of_a_host_atom_Å": 0.11, "the_cell's_moment_μB": 1, "moment_on_the_guest_μB": 0.78, "highest_filled_orbital": {"eV": 2.61, "percent_on_the_guest": 80}, "lowest_empty_orbital": {"eV": 3.72, "percent_on_the_guest": 78}}}}, "HSE06": {"moments_and_shares": "Hirshfeld's and Voronoi's, in our DFT code", "nearest_atoms_of_the_replaced_atom_Å": {"O": [1.94, 1.94, 1.94, 2.01, 2.08, 2.08]}, "by_charge": {"+2": {"nearest_atoms_Å": {"O": [1.89, 1.89, 1.95, 2.01, 2.1, 2.1]}, "guest_off_its_site_Å": 0.09, "largest_move_of_a_host_atom_Å": 0.14, "the_cell's_moment_μB": 0, "highest_filled_orbital": {"eV": -0.13, "percent_on_the_guest": 0}, "lowest_empty_orbital": {"eV": 4.35, "percent_on_the_guest": 62}}, "+1": {"nearest_atoms_Å": {"O": [1.97, 2.01, 2.01, 2.04, 2.14, 2.14]}, "guest_off_its_site_Å": 0.03, "largest_move_of_a_host_atom_Å": 0.08, "the_cell's_moment_μB": 1, "moment_on_the_guest_μB": 0.79, "highest_filled_orbital": {"eV": 2.77, "percent_on_the_guest": 67}, "lowest_empty_orbital": {"eV": 5.08, "percent_on_the_guest": 4}}}}, "DD-RSH-CAM": {"moments_and_shares": "Hirshfeld's and Voronoi's, in our DFT code", "nearest_atoms_of_the_replaced_atom_Å": {"O": [1.94, 1.94, 1.94, 2.01, 2.08, 2.08]}, "by_charge": {"+2": {"nearest_atoms_Å": {"O": [1.89, 1.89, 1.95, 2.0, 2.09, 2.09]}, "guest_off_its_site_Å": 0.08, "largest_move_of_a_host_atom_Å": 0.13, "the_cell's_moment_μB": 0, "highest_filled_orbital": {"eV": -0.14, "percent_on_the_guest": 0}, "lowest_empty_orbital": {"eV": 6.03, "percent_on_the_guest": 61}}, "+1": {"nearest_atoms_Å": {"O": [1.96, 2.0, 2.0, 2.03, 2.14, 2.14]}, "guest_off_its_site_Å": 0.02, "largest_move_of_a_host_atom_Å": 0.08, "the_cell's_moment_μB": 1, "moment_on_the_guest_μB": 0.8, "highest_filled_orbital": {"eV": 2.84, "percent_on_the_guest": 67}, "lowest_empty_orbital": {"eV": 6.64, "percent_on_the_guest": 2}}, "0": {"nearest_atoms_Å": {"O": [2.05, 2.1, 2.1, 2.13, 2.18, 2.18]}, "guest_off_its_site_Å": 0.03, "largest_move_of_a_host_atom_Å": 0.16, "the_cell's_moment_μB": 2, "moment_on_the_guest_μB": 1.58, "highest_filled_orbital": {"eV": 4.16, "percent_on_the_guest": 68}, "lowest_empty_orbital": {"eV": 6.71, "percent_on_the_guest": 1}}}}}, "structure": {"host": {"relaxed_in": "r²SCAN", "relaxed_by": "our DFT code", "cell": {"a": 12.256, "b": 3.04, "c": 5.809, "beta": 103.81}, "sites": [["Ga", "4i", 0.0905, 0, 0.2948], ["Ga", "4i", 0.3413, 0, 0.1856], ["O", "4i", 0.1642, 0, 0.6091], ["O", "4i", 0.1733, 0, 0.0635], ["O", "4i", 0.4963, 0, 0.7562]], "starting_structure": "a measured one from the Crystallography Open Database"}, "defect_in_r²SCAN": {"supercell_vectors_Å": [[7.517, 1.52, -5.638], [-6.128, 7.599, -0.002], [4.74, 7.599, 5.643]], "the_16_nearest_atoms_from_the_guest_by_charge_Å": {"+2": [["O", -0.31, -1.53, 1.1], ["O", -0.31, 1.53, 1.11], ["O", 1.94, 0.0, 0.22], ["O", -1.9, 0.0, -0.74], ["O", 0.18, 1.48, -1.49], ["O", 0.18, -1.49, -1.49], ["Ga", 0.01, 3.14, -0.14], ["Ga", 0.02, -3.14, -0.14], ["Ga", -1.74, 1.55, -2.23], ["Ga", -1.75, -1.55, -2.24], ["O", 1.12, 0.0, 3.05], ["Ga", 0.16, -1.55, 2.96], ["Ga", 0.15, 1.55, 2.96], ["Ga", -3.32, -0.01, 0.53], ["Ga", 2.98, 1.57, 0.51], ["Ga", 2.99, -1.56, 0.52]], "+1": [["O", 1.95, 0.0, 0.29], ["O", -0.36, 1.61, 1.16], ["O", -0.36, -1.61, 1.17], ["O", -1.94, 0.0, -0.7], ["O", 0.15, -1.6, -1.44], ["O", 0.15, 1.61, -1.44], ["Ga", -0.02, -3.12, -0.06], ["Ga", -0.02, 3.12, -0.05], ["Ga", -1.76, -1.55, -2.15], ["Ga", -1.76, 1.56, -2.15], ["O", 1.08, 0.0, 3.14], ["Ga", 0.09, 1.55, 2.96], ["Ga", 0.1, -1.55, 2.96], ["Ga", -3.32, 0.0, 0.59], ["Ga", 2.94, 1.57, 0.59], ["Ga", 2.95, -1.56, 0.6]]}}}, "notes": {"on all the methods": ["Charges from +2 to 0 were calculated, in a supercell of 80 atoms whose images lie 9.5 Å apart. There, at one mean-value k-point, away from Γ, VASP relaxed 39 defect structures with PBEsol, and then, with r²SCAN, the best at each charge that the defect held. A relaxation stops, often at its first step in the second functional, once it is predicted to gain under 4 meV more in the first or 8 meV in the second (16 after its first step), and that gain is counted. One that runs out of steps may have up to 50 meV left. The size correction (after Kumagai and Oba) uses a static permittivity of 10.1 to 12.5 by axis. Of the structures in PBEsol, 8 began from random distortions on the reported site, at charges of +2 and +1. Where PBEsol left other forms near the best there, the lowest few were relaxed in r²SCAN too. That stage found no clearly lower state that is counted. Each of two sites of Ga had its own search through the charges. The numbers here are for the site Ga2, on which the defect costs least in PBEsol at a charge of +2.", "The levels on the other site are only for information, and are from r²SCAN's energies in the first supercell, counted from HSE06's valence-band top. On Ga1 it costs 0.32 eV more in mid-gap, and has (+2/+1) at 2.91 eV; (+1/0) not settled. So a lower state on another site may have been missed.", "Only the nearest neighbours are listed, so longer bonds may be left out.", "An element's sites are numbered in the order in which the structure lists them.", "Every value leaves out spin–orbit coupling, which in r²SCAN hardly changes the host's gap.", "The host was relaxed with its symmetry kept. On a coarser k-mesh that both codes took, VASP's gap with the supercell's PAW files differs from our DFT code's in HSE06 by −0.022 eV (−0.5%), and in DD-RSH-CAM by −0.020 eV (−0.4%).", "DD-RSH-CAM's share of exact exchange comes from the electronic permittivity in r²SCAN, and wasn't made self-consistent. Fitted to the screening in the random-phase approximation on r²SCAN's bands, its inverse range is 1.48 Å⁻¹.", "The search can still miss a lower structure. In 91 settled defects of a random sample, twelve further random starting structures at each charge that they held lowered the least energy at some Fermi level by over 0.1 eV in 11, in r²SCAN's first supercell. The median of those falls was 0.4 eV (17% of the gap), and the largest 1.9 eV. Counting unstable charges too, 27 of 424 states fell by over 0.1 eV. This record's values include no such further random structures.", "To scale any error here, 0.1 eV is 2.4% of this crystal's gap in HSE06. The tests and other runs of ours that the methods' notes cite mostly used earlier builds of the programs."], "on r²SCAN": ["Aligned by the mean electrostatic potential, HSE06's valence-band top lies 0.86 eV below r²SCAN's, and its conduction-band bottom 0.34 eV above r²SCAN's, whose gap is 3.00 eV with the supercell's settings. Unless it is said below, a deep level stays put while those edges move, so its depth changes by that edge's shift.", "With r²SCAN, VASP also relaxed the states that are stable or nearly so in a larger supercell, of 160 atoms whose images lie 12.2 Å apart, and corrected them likewise. That changed their energies by 0.00 eV at +2 and −0.02 eV at +1. The results include those changes, while the structures and the relaxation that follows a capture are the first cell's. Any other charge takes the change of the nearest one that was repeated. Counting from the valence-band top, the first cell alone gave (+2/+1) at 3.16 eV; (+1/0) not settled.", "The level (+1/0) isn't given: a further electron may well be held like the one before it, but this method can't show how deeply. It isn't known whether the defect can turn negative.", "Of that relaxation, 0.36 eV is the correction for the cell's size, mostly for the ions' polarisation beyond it. The motion and its forces are only those within the cell. By the forces that set off that motion, the phonons' mean energy is 75 meV, and so the Huang–Rhys factor is 14. That makes the band 0.67 eV wide at half its height in the cold, and 0.70 eV at 300 K. The two states' parabolas cross 1.0 eV up, which is the classical barrier to capture without light. Any error in HSE06's gap passes into these energies. Stiff modes rule the phonons' mean energy, so the Huang–Rhys factor is a lower bound. This isn't the light of a transition within Nb's own d or f shells, which wasn't calculated. The hole is taken from its band's edge, though by this method it first traps itself in this crystal, by 0.68 eV, which would lower the zero-phonon line by as much. In our tests of an earlier version of this method in GaN, emission peaks were 0.15 to 0.9 eV too low, or 4 to 26% of its gap.", "Where Nb has a partly filled d or f shell, its levels are less sure, since r²SCAN misplaces such a shell. At a charge of 0 a state with two unpaired electrons lay lowest in PBEsol, but had some of its charge in a band. So the one that was kept, with no unpaired electrons, may be an excited state, and that charge more stable than it seems.", "These further numbers aren't settled. By r²SCAN's own states, at +2, +1 and 0, (+1/0) lies 0.76 eV inside the conduction band.", "These numbers aren't settled, and are only for information. With the Fermi level at the valence-band top, the formation energy came out at 1.73 eV or less at a charge of 0. A bound isn't a run's energy, but that of the next charge with a weakly bound carrier added.", "O₂ is taken as no richer than at 1000 K and 1 bar, and all else is at 0 K. With the Fermi level less than 2.79 eV above the valence-band top its energy is below zero, so it would form until it had pushed the Fermi level back.", "HSE06 often makes so wide a gap too narrow, by a few tenths of an eV or, in the widest, by over 2 eV, so levels may lie further from one edge or both than is given, and one just inside the true gap may be missed. The edges' error also passes into the formation energies of charged states, and of those with a shallow or localised carrier.", "The chemical potentials rest on energies at 0 K in r²SCAN, by our DFT code, of the elements, the host and any competing phases, each relaxed within its symmetry and searched for lower magnetic states in small cells. Those phases were picked from lists of known and predicted crystals by earlier calculations and learned potentials' estimates, so one may have been missed. Unmeasured cells that seem to be only the host with a little of the guest weren't counted.", "The potentials depend on a compound of which our lists have no measured structure. If it isn't really so stable, the defect would usually cost less."], "on HSE06": ["Our DFT code then relaxed the perfect cell and four of the defect's structures in HSE06, on the same lattice. The perfect cell's atoms moved by up to 0.02 Å, which gained 0.03 eV, and the defect's structures were given the same moves beforehand. The valence-band top and the gap of 4.21 eV are HSE06's by our DFT code for the crystal's own cell, whose atoms were relaxed likewise, but on a k-mesh and with its symmetry kept. That widened the gap by 0.01 eV.", "At each structure's end our DFT code searched for a lower electronic state, with the net spin free. The atoms were held in that search, so it can miss a state that is lower only once they have moved. At a charge of 0 the state that counts is that search's, with two unpaired electrons, and lies 0.72 eV below the state with no net spin from which the search began, which is part of its gain on relaxing.", "With r²SCAN, VASP also relaxed the states that are stable or nearly so in a larger supercell, of 160 atoms whose images lie 12.2 Å apart, and corrected them likewise. That changed their energies by 0.00 eV at +2 and −0.02 eV at +1. HSE06 wasn't run in that cell, and its energies at those charges are given the same changes. Any other charge takes the change of the nearest one that was repeated.", "As the Fermi level rises through the gap, the defect's charge goes from +2 to +1, then 0. (+2/+1) lies 3.02 eV above the valence-band top and 1.19 eV below the conduction-band bottom. (+1/0) isn't settled: at a charge of 0, a further electron may well be held like the one before it, but this method can't show by how much. It isn't known whether the defect can turn negative.", "The defect's own relaxation in HSE06 gained 0.04 eV at +2, 0.03 eV at +1 and 0.84 eV at 0.", "At a charge of +1 the defect can capture a hole from the valence-band top, which frees 3.02 eV. The atoms then move, by 1.7 amu^½ Å in mass-weighted distance, and give 1.04 eV to phonons, so the emission peaks at 1.97 eV. Of that relaxation, 0.36 eV is the correction for the cell's size, mostly for the ions' polarisation beyond it. The motion and its forces are only those within the cell. By the forces that set off that motion, the phonons' mean energy is 75 meV, and so the Huang–Rhys factor is 14. That makes the band 0.66 eV wide at half its height in the cold, and 0.70 eV at 300 K. The two states' parabolas cross 0.94 eV up, which is the classical barrier to capture without light. Any error in HSE06's gap passes into these energies. Stiff modes rule the phonons' mean energy, so the Huang–Rhys factor is a lower bound. This isn't the light of a transition within Nb's own d or f shells, which wasn't calculated. This hybrid's light, as it's calculated here, wasn't checked against measurement.", "Where Nb has a partly filled d or f shell, its levels are less sure, since its starting structures and spins come from semilocal functionals, and a hybrid too can misplace such a shell.", "These further numbers aren't settled. By HSE06's own states, at +2, +1 and 0, (+1/0) lies 0.23 eV inside the conduction band.", "HSE06 often makes so wide a gap too narrow, by a few tenths of an eV or, in the widest, by over 2 eV, so levels may lie further from one edge or both than is given, and one just inside the true gap may be missed."], "on DD-RSH-CAM": ["Our DFT code then relaxed the perfect cell and four of the defect's structures in DD-RSH-CAM, on the same lattice. The perfect cell's atoms moved by up to 0.06 Å, which gained 0.18 eV, and the defect's structures were given the same moves beforehand. The valence-band top and the gap of 5.72 eV are DD-RSH-CAM's by our DFT code for the crystal's own cell, whose atoms were relaxed likewise, but on a k-mesh and with its symmetry kept. That widened the gap by 0.04 eV. DD-RSH-CAM's share of exact exchange falls from 100% at short range to 26% at long range, which is the inverse of the crystal's electronic permittivity, and is half way between at 0.3 Å.", "At each structure's end our DFT code searched for a lower electronic state, with the net spin free. The atoms were held in that search, so it can miss a state that is lower only once they have moved. At a charge of 0 the state that counts is that search's, with two unpaired electrons, and lies 0.91 eV below the state with no net spin from which the search began, which is part of its gain on relaxing.", "With r²SCAN, VASP also relaxed the states that are stable or nearly so in a larger supercell, of 160 atoms whose images lie 12.2 Å apart, and corrected them likewise. That changed their energies by 0.00 eV at +2 and −0.02 eV at +1. DD-RSH-CAM wasn't run in that cell, and its energies at those charges are given the same changes. Any other charge takes the change of the nearest one that was repeated.", "As the Fermi level rises through the gap, the defect's charge goes from +2 to +1, then 0. (+2/+1) lies 3.90 eV above the valence-band top and 1.82 eV below the conduction-band bottom. (+1/0) lies 5.35 eV above the valence-band top and 0.37 eV below the conduction-band bottom. No negative state was found to be stable in the gap.", "That puts (+2/+1) 1.05 eV below HSE06's conduction-band bottom.", "The defect's own relaxation in DD-RSH-CAM gained 0.08 eV at +2, 0.05 eV at +1 and 1.18 eV at 0.", "At a charge of +1 the defect can capture a hole from the valence-band top, which frees 3.90 eV. The atoms then move, by 1.6 amu^½ Å in mass-weighted distance, and give 1.15 eV to phonons, so the emission peaks at 2.75 eV. Of that relaxation, 0.38 eV is the correction for the cell's size, mostly for the ions' polarisation beyond it. The motion and its forces are only those within the cell. By the forces that set off that motion, the phonons' mean energy is 78 meV, and so the Huang–Rhys factor is 15. That makes the band 0.70 eV wide at half its height in the cold, and 0.74 eV at 300 K. The two states' parabolas cross 1.7 eV up, which is the classical barrier to capture without light. Any error in DD-RSH-CAM's gap passes into these energies. Stiff modes rule the phonons' mean energy, so the Huang–Rhys factor is a lower bound. This isn't the light of a transition within Nb's own d or f shells, which wasn't calculated. This hybrid's light, as it's calculated here, wasn't checked against measurement.", "Where Nb has a partly filled d or f shell, its levels are less sure, since its starting structures and spins come from semilocal functionals, and a hybrid too can misplace such a shell. No run was made at a negative charge, since the search stops where PBEsol shows no level of the defect's own for more electrons, so such a state isn't ruled out.", "In our tests on oxides of Zn, Cd or main-group metals, DD-RSH-CAM's gap was usually wider than the measured one, in nine of them by 0.7 eV on average. So this gap may be too wide, and levels may lie nearer one edge or both than is given."]}, "run_times": ["HSE06 single point, with a search for lower states, in our DFT code (80 atoms): 228 s on 8 vCPUs (AMD EPYC).", "HSE06 relaxation, with a search for lower states, in our DFT code (80 atoms): 163 s on 8 vCPUs (AMD EPYC).", "HSE06 band edges of the host in our DFT code (10 atoms): 18 s on 16 vCPUs (AMD EPYC).", "HSE06 relaxation of the host's own cell in our DFT code (10 atoms): 97 s on 8 vCPUs (Intel Xeon).", "HSE06 band edges of the host in our DFT code (10 atoms): 29 s on 8 vCPUs (AMD EPYC).", "HSE06 relaxation, with a search for lower states, in our DFT code, 3 runs (80 atoms): 18 to 57 s each on one H100.", "HSE06 relaxation, with a search for lower states, in our DFT code (80 atoms): 40 s on one H200.", "DD-RSH-CAM single point, with a search for lower states, in our DFT code (80 atoms): 378 s on 8 vCPUs (AMD EPYC).", "DD-RSH-CAM relaxation, with a search for lower states, in our DFT code (80 atoms): 300 s on 8 vCPUs (AMD EPYC).", "DD-RSH-CAM band edges of the host in our DFT code (10 atoms): 24 s on 16 vCPUs (AMD EPYC).", "DD-RSH-CAM relaxation of the host's own cell in our DFT code (10 atoms): 240 s on 8 vCPUs (Intel Xeon).", "DD-RSH-CAM band edges of the host in our DFT code (10 atoms): 210 s on 8 vCPUs (Intel Xeon).", "DD-RSH-CAM relaxation, with a search for lower states, in our DFT code, 2 runs (80 atoms): 23 to 43 s each on one H200.", "DD-RSH-CAM relaxation, with a search for lower states, in our DFT code, 2 runs (80 atoms): 72 to 100 s each on one H100.", "HSE06 single point, with a search for lower states, in our DFT code (80 atoms): 15 s on one H100.", "DD-RSH-CAM single point, with a search for lower states, in our DFT code (80 atoms): 13 s on one H100.", "HSE06 single point of a reference in our DFT code, 2 runs (1 to 4 atoms): 20 to 37 s each on 8 vCPUs (AMD EPYC).", "r²SCAN single point, with a search for lower states, in our DFT code, 3 runs (80 atoms): 54 to 113 s each on 8 vCPUs (AMD EPYC).", "r²SCAN single point of a reference in our DFT code, 2 runs (1 to 4 atoms): 4 to 5 s each on 8 vCPUs (AMD EPYC).", "G₀W₀ of the host in our DFT code (10 atoms): 16 s on 16 vCPUs (AMD EPYC).", "G₀W₀ of a doped supercell in our DFT code (80 atoms): 80 s on 16 vCPUs (AMD EPYC)."]}